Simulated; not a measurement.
{"formula": "SrAlH5", "space_group": "Pbcm", "property": "spin–orbit splittings at the band edges", "method": {"name": "r²SCAN with spin–orbit coupling", "program": "dft", "known_error": "In our tests on 11 semiconductors with no atom heavier than tellurium, r²SCAN's split-off energies were typically 5% under the measured ones (in Carrier and Wei, arXiv:cond-mat/0403409), while its gaps are usually too narrow, and its spin splittings have had only one test against measurement (Sakano et al., arXiv:1205.3005)."}, "notes": ["The bands, and so the gap, were made self-consistent with spin–orbit coupling, with no atom moved.", "The crystal has an inversion, which with time reversal keeps every level twofold, so no band's spins are split.", "Coordinates of k are in the reciprocal axes of the conventional cell.", "The remaining notes are on the crystal's structure and ground state.", "A real form can lie above another if it is made at high pressure or temperature. DFT can also misrank two forms, as r²SCAN puts rutile above anatase, and hcp Co above bcc.", "The gap in r²SCAN is typically 20 to 30% too narrow, by our tests."], "values": {"r²SCAN_gap_without_the_coupling_eV": 3.4, "r²SCAN_gap_with_the_coupling_eV": 3.4, "valence_top_at": "Γ", "conduction_bottom_at": "zone-boundary point k = (0.5, 0, 0)", "valence_spin_splitting_meV": 0, "valence_spin_splitting_coefficient_α_eV_Å": 0, "conduction_spin_splitting_meV": 0, "conduction_spin_splitting_coefficient_α_eV_Å": 0}, "structure": {"cell": {"a": 4.633, "b": 12.482, "c": 5.023}, "sites": [["Sr", "4d", 0.2227, 0.0966, 0.25], ["Al", "4d", 0.2212, 0.8358, 0.25], ["H", "4c", 0.9527, 0.25, 0], ["H", "4d", 0.0993, 0.4077, 0.25], ["H", "4d", 0.4871, 0.2617, 0.25], ["H", "8e", 0.3185, 0.5785, 0.5022]], "relaxed_in": "r²SCAN", "starting_structure": "a measured one, of the deuterated compound, from the Crystallography Open Database"}, "ground_state": {"method": "r²SCAN", "program": "dft", "energy_above_hull_meV_per_atom": 8, "magnetic_order": "none"}, "notes_on_the_results": {"notes": ["Without the coupling, neither edge is a threefold level that lies clear of the other bands, so no split-off energy is given.", "The remaining notes are on the crystal's structure and ground state.", "The crystal lies 8 meV per atom above another structure of this formula, one from the Materials Project in space group P2_12_12_1."]}, "run_times": {"this_property": ["r²SCAN+SOC single point with band energies (28 atoms, 32 k-points, with a search for the band edges over many further k-points): 13 s on 16 vCPUs (AMD EPYC)."]}}